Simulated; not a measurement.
{"formula": "Ba3HfTi2O9", "space_group": "P-3m1", "property": "Seebeck coefficient against doping and temperature", "of": {"carriers": "electrons"}, "method": {"name": "Boltzmann equation at a constant relaxation time, on HSE06's bands with spin–orbit coupling, as our own script fitted them to its levels and r²SCAN's", "program": "The DFT code and BoltzTraP2 26.3.1", "known_error": "In our only tests with gaps over 1 eV in r²SCAN, on three oxides and TiCoSb, whose gaps reach 2.2 eV, it fell short of all 14 measured coefficients, typically by a third."}, "notes": ["BoltzTraP2 interpolated the bands from 224 k-points that symmetry leaves distinct, and misses further points near the edges by about 2 meV.", "Each mass is that of one parabolic band with as many electrons and the same conductivity or Seebeck coefficient.", "The values without an axis are for grains of all orientations side by side.", "While one sign of carrier conducts, the coefficient depends on how the relaxation time changes with energy, and not on its length. The second set of values has scattering in proportion to the density of states, which in doped crystals missed measurements by more, nearly always falling short, and sometimes had the wrong sign.", "Doping only moves the Fermi level in the static crystal's bands, which is crude at 10²¹ per cm³. Phonon drag and polarons are left out, and whether the crystal can be so doped or so heated isn't calculated.", "The remaining notes are on the crystal's structure and ground state.", "The gap in r²SCAN is typically 20 to 30% too narrow, by our tests."], "caution": "Some of these results are doubtful; see the notes after them.", "values": {"net_doping_per_cm3": [1e+18, 1e+19, 1e+20, 1e+21], "seebeck_coefficient_microvolt_per_K": {"300 K": [-594, -398, -214, -83], "600 K": [-705, -507, -313, -139], "900 K": [-757, -559, -362, -173]}, "seebeck_coefficient_with_scattering_by_density_of_states_microvolt_per_K": {"300 K": [-506, -311, -141, -47], "600 K": [-627, -429, -240, -98], "900 K": [-695, -497, -303, -134]}, "seebeck_coefficient_by_axis_microvolt_per_K": {"a": {"300 K": [-596, -399, -216, -83], "600 K": [-706, -508, -313, -139], "900 K": [-758, -560, -363, -175]}, "c": {"300 K": [-592, -396, -212, -83], "600 K": [-703, -505, -311, -137], "900 K": [-754, -555, -358, -169]}}, "conductivity_over_relaxation_time_1e18_per_ohm_m_s": {"300 K": [0.036, 0.36, 3.6, 34], "600 K": [0.035, 0.34, 3.4, 33], "900 K": [0.033, 0.33, 3.3, 31]}, "conductivity_over_relaxation_time_by_axis_1e18_per_ohm_m_s": {"a": {"300 K": [0.036, 0.36, 3.6, 35], "600 K": [0.035, 0.35, 3.5, 34], "900 K": [0.033, 0.33, 3.3, 32]}, "c": {"300 K": [0.035, 0.35, 3.5, 33], "600 K": [0.033, 0.33, 3.3, 32], "900 K": [0.031, 0.31, 3.1, 30]}}, "fermi_level_above_the_conduction_band_bottom_eV": {"300 K": [-0.1, -0.04, 0.03, 0.15], "600 K": [-0.28, -0.16, -0.03, 0.13], "900 K": [-0.47, -0.29, -0.11, 0.1]}, "conductivity_mass_in_electron_masses": {"300 K": [0.78, 0.78, 0.79, 0.83], "600 K": [0.82, 0.82, 0.82, 0.85], "900 K": [0.86, 0.86, 0.86, 0.9]}, "seebeck_mass_in_electron_masses": {"300 K": [2.2, 2.2, 2.3, 2.9], "600 K": [2.6, 2.6, 2.6, 2.7], "900 K": [2.6, 2.6, 2.6, 2.5]}, "highest_power_factor_over_relaxation_time_1e10_W_per_m_K2_s": {"300 K": 24, "600 K": 63, "900 K": 94}, "doping_at_that_power_factor_per_cm3": {"300 K": 8e+20, "600 K": 1e+21, "900 K": 1e+21}, "seebeck_coefficient_at_that_power_factor_microvolt_per_K": {"300 K": -93, "600 K": -141, "900 K": -173}, "with_a_coefficient_of_at_least_100_microvolt_per_K": {"highest_power_factor_over_relaxation_time_1e10_W_per_m_K2_s": {"300 K": 24}, "doping_at_that_power_factor_per_cm3": {"300 K": 7e+20}, "seebeck_coefficient_at_that_power_factor_microvolt_per_K": {"300 K": -100}}, "gap_of_these_bands_eV": 3.64}, "structure": {"cell": {"a": 5.73, "c": 7.025}, "sites": [["Ba", "1a", 0, 0, 0], ["Ba", "2d", "1/3", "2/3", 0.3279], ["Hf", "1b", 0, 0, 0.5], ["Ti", "2d", "1/3", "2/3", 0.8366], ["O", "3e", 0.5, 0, 0], ["O", "6i", 0.1712, 0.8288, 0.6729]], "relaxed_in": "r²SCAN", "starting_structure": "a calculated one from the Alexandria database"}, "ground_state": {"method": "r²SCAN", "program": "dft", "energy_above_hull_meV_per_atom": 8, "magnetic_order": "none"}, "notes_on_the_results": {"notes": ["The bands are r²SCAN's, corrected by a fit to HSE06's own levels at 36 k-points. Near the edges the fit misses a point that is left out of it by about 3 meV, on average.", "The bands have a gap of 3.64 eV, against a gap of 2.57 eV in r²SCAN with spin–orbit coupling.", "Within 0.3 eV of their bottom, the conduction bands have minima at Γ (one valley, shared by 2 bands) and at Γ (one valley, 0.06 eV higher).", "The highest power factor is sought among the dopings of 10¹⁷ to 10²¹ per cm³ that give the coefficient the carriers' own sign, and leave the Fermi level within 0.5 eV of the gap. At 900 K it is still rising at one of those limits. At 300 K its coefficient is under 100 μV/K in size, so the carriers' own conduction of heat would leave a poor thermoelectric."]}, "run_times": {"this_property": ["r²SCAN+SOC single point with band energies, 6 runs (15 atoms, 4×4×4 k-mesh): from 11 s (bands at 6 k-points) to 34 s (bands at 94 k-points) on 16 vCPUs (AMD EPYC), summing to 2.0 min.", "Gaussian-process model of a hybrid's correction to the bands, 3 runs: 1 to 3 s each on 4 vCPUs (AMD EPYC), summing to 6 s.", "HSE06+SOC single point with band energies, 2 runs (15 atoms, 18 k-points, light settings): 1.8 min (bands at 12 k-points) and 2.2 min (bands at 18 k-points) on 16 vCPUs (AMD EPYC).", "BoltzTraP2, band interpolation and Boltzmann transport (15 atoms, 15 bands, 224 irreducible k-points): 8 s on 4 vCPUs (AMD EPYC).", "BoltzTraP2, band interpolation and search for valleys (15 atoms, 15 bands, 224 irreducible k-points): 4 s on 4 vCPUs (AMD EPYC).", "Together these used 97 vCPU-minutes."]}}